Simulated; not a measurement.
{"title": "A matched pair for the selective deposition of HfO₂: HfCp(NMe₂)₃, with no inhibitor, on O-covered Ru and on SiO₂", "precursor": "HfCp(NMe₂)₃ [(cyclopentadienyl)tris(dimethylamido)hafnium]", "series": ["Selective deposition: HfCp(NMe₂)₃ [(cyclopentadienyl)tris(dimethylamido)hafnium], with no inhibitor, on two surfaces. The first is each member in turn, and the second is amorphous SiO₂ with 4.1 OH per nm²", "Selective deposition: each precursor, with no inhibitor, on two surfaces. The first is Ru(0001), with a quarter layer of O in hcp hollows (2×2), and the second is amorphous SiO₂ with 4.1 OH per nm²"], "method": "Plane-wave PAW DFT, on periodic slabs. Learned potentials quenched any glass and proposed the poses and paths, and r²SCAN+rVV10 refined the lowest, so it gives the structures, bond lengths and charges. The other functionals' energies are single points on those structures, with hybrids only where the slab has a gap. A lower pose or path may exist, and only a few sorts of first reaction were searched.", "known_errors": "Such calculations failed our test of whether they predict a measured selectivity. A kinetic rule, which we fixed beforehand, turned their energies into a call of growth on one surface, on the other, or with no selectivity. It was right for 22 of 50 published cases (44%), where always saying “no selectivity” is right for 25. Of the 25 selective cases it got 6 and had 3 backwards, and it called 9 of the other 25 selective. Where all the functionals agreed it was right for 19 of 38. On 24 further cases it got 11, as does that same guess. This tests the slabs, the energies and that rule together, and says nothing of any one energy's accuracy. The simpler comparisons of rates that are given here weren't tested themselves, and neither they nor the methods' agreement should be read as a forecast of whether or where a film grows. Each surface is one small, ideal patch, which is taken to stay as it is. A rate is that of the most reactive site that was found, however scarce, so a face with few such sites can seem as reactive as one with many. Steps, grain boundaries, dirt, later reactions, the precursor's decomposition in the gas and the growth of nuclei are left out, so a ratio of first steps' rates isn't a film's selectivity. This method's transition states missed our check against measurements: r²SCAN+rVV10 put 18 of 19, mostly of small molecules on silicon and metals, lower against the gas than experiments do, and was off by 0.38 eV on average (76% of their mean size, or 3.7 decades in a rate at 250 °C), and rev-vdW-DF2 by 0.30 eV (59%). A second check judged r²SCAN+rVV10's mean errors by pass marks that we fixed beforehand. Its measurements are mostly of small molecules, and its desorptions mostly of weakly bound ones, near 200 K. The 55 free-energy barriers to desorption from metals were 22% off, mostly too high, which passes, but is no better than guessing one value for all (rev-vdW-DF2 was 30% off, mostly too low, and misses). Without Au and Ag r²SCAN+rVV10's error is 32%, which would miss. The 31 on bare oxides and graphite were 18% off, which passes (rev-vdW-DF2 was 29% off, and misses). The 20 prefactors of desorption were 1.5 decades off, mostly too high, which only just passes, but is no better than guessing one value for all. The 16 free-energy barriers to a first reaction on metals were 26% off, mostly too low, which misses (rev-vdW-DF2 was 26% off, mostly too low, and misses). The 14 free-energy barriers to a layer's decomposition on metals were 51% off, mostly too high, which misses, and is no better than guessing one value for all (rev-vdW-DF2 was 50% off, and misses). The worst was four times too high, in a perfect layer that left its fragments no free site, and 3 more layers gave no value. The 10 chances that a precursor reacts at a collision were 4.2 decades off, too high in 8, which misses, and is no better than guessing one value for all (rev-vdW-DF2 was 4.0 decades off, too high in 8, and misses). About half of those references are our estimates from the dose that saturates a face, whereas the calculation is for its best site. The 12 chances that H₂ or CH₄ reacts at a collision with a metal were 1.6 decades off, too high in 12, which passes (rev-vdW-DF2 was 1.0 decades off, too high in 10, and passes). The 43 full layers' densities were 27% off, which misses. On metals the outcome was right for 42 of 43 molecules that react on heating, and 18 of 27 that leave whole, which misses. Another 5 of its slowest cases hadn't ended. No rate was checked for a precursor of Mo, Ru or Hf, on a native oxide, or for any precursor on a layer. The SiO₂ slab isn't in its lowest form. The values here count from the slab as it was prepared, unless they say otherwise.", "definitions": "Energies are electronic ones, in eV, with no zero-point term. A binding energy, a top and a reaction energy count from the surface and the molecule apart, and are negative where they lie lower. A reaction's top is its highest saddle, or what stands in for one, and its products may lie higher still. Its barrier is that top above the whole molecule's bound state, as it's given. No barrier was searched between that state and the gas or a path's start, so the desorption barrier is taken as the binding's size. A reaction's values are those of the site where its path was followed, and its product may lie lower at another. A table of the fastest reaction's rates takes each method's own fastest at each temperature. A star marks what is bound to the surface, and ·H a molecule or ligand that has taken up a hydrogen.", "rates": {"about": "Rates are by transition-state theory, from each named method's energies on r²SCAN+rVV10's structures, with a value for each temperature. The spread is the range of the methods' logarithms. rev-vdW-DF2 and optB88-vdW are close kin, so their agreement shows little. Gases are ideal, with their translation, rigid rotation, symmetry number and spin. Calculated vibrations are r²SCAN+rVV10's harmonic ones, of the whole molecule and of the surface's light atoms that it engages. A small imaginary one counts as real, and any under 50 cm⁻¹ is raised to that. Estimated vibrations come from a rule of ours, which turns a gas's rigid motions into soft vibrations and is fitted to calculated ones, so their prefactors are only typical ones. On 919 calculated states, most of them outside that fit, it misses the free energy's thermal part by 12% on average (about 13-fold in a rate at 280 °C), and by far more with bulky ligands, so it's shifted to match a like calculated state where there is one. Every site is taken to cover 0.2 nm², to match the calculated one, to ignore its neighbours and to trap each molecule that strikes it while it's empty. Desorption follows from that by detailed balance. “At once” marks a constant over kT/h, about 10¹³ s⁻¹, where this theory fails and no spread is given. A reaction's rate is how fast an unreacted site is converted for good, if that were its only reaction. A product can fall back until its by-product leaves, or until a further step uses it up, which is assumed to take a second. Only the time that a site spends unreacted is counted, so a rate can exceed that step's. An H atom that splits off an arriving molecule on a metal is assumed not to return. The rate includes the wait for a molecule, so it can't exceed the collisions, and methods that all reach that limit may still differ on the barrier. Tunnelling, other conformers and a weakly bound molecule's free gliding are left out, so the spread isn't the whole error. These are single steps on an ideal face, and not rates of growth.", "celsius": [150, 250, 350], "pressures_Pa": {"precursor": 10}}, "surfaces": {"O-covered Ru": {"is": "Ru(0001), with a quarter layer of O in hcp hollows (2×2)", "work_function_eV": {"r²SCAN+rVV10": 5.29}}, "SiO₂": {"is": "amorphous SiO₂ with 4.1 OH per nm²", "note": "This is one patch of 1.5 nm² of one glass, whose sites differ from each other and from other patches'. It has strained small rings, and hollows about 5 Å deep.", "slab's_band_edges_from_the_vacuum_eV": {"r²SCAN+rVV10": {"highest_filled": -8.15, "lowest_empty": -1.93}, "HSE06-D3(BJ)": {"highest_filled": -9.09, "lowest_empty": -1.75}}}}, "precursor_on_the_clean_surfaces": {"O-covered Ru": {"cell": "1.01 nm², 68 atoms before the gas, 3×3 k-points and 540 eV", "doubts": ["Some of these results are doubtful; see the notes after them."], "whole_molecule": {"held_by": "1 bond between its Hf and the face's O, 1 bond between its Hf and the face's Ru and 2 bonds between its N and the face's Ru", "shortest_distances_Å": {"its Hf to the face's O": 2.15, "its Hf to the face's Ru": 2.88, "its N to the face's Ru": 2.24}, "its_most_stretched_bond": "Hf–N, by 22%", "bader_charge_of_the_bound_molecule_e": 0.31, "binding_energy_eV": {"r²SCAN+rVV10": -2.56, "rev-vdW-DF2": -2.0, "optB88-vdW": -2.19, "spread": "0.56 eV (22%)"}, "vibrations": "calculated", "desorption": {"log10_prefactor_per_second_at_250_C": 23.8, "log10_rate_constant_per_second": {"r²SCAN+rVV10": [-4.8, 0.7, 4.4], "rev-vdW-DF2": [1.9, 6.1, 8.9], "optB88-vdW": [-0.4, 4.2, 7.4], "spread": [6.7, 5.4, 4.5]}}}, "fastest_reaction_by_r²SCAN+rVV10_at_250_C": {"equation": "HfCp(NMe₂)₃ → C₁₁H₂₂HfN₃* + H*, by C–H scission, on the face's metal atoms", "doubts": ["Some of these results are doubtful; see the notes after them."], "sort": "scission of one of its C–H bonds on the face's metal atoms", "lengths_at_its_top_Å": {"C–H, parting": 1.47}, "bader_charge_of_the_gas's_atoms_at_its_end_e": -0.16, "barrier_eV": {"r²SCAN+rVV10": 0.49, "rev-vdW-DF2": 0.52, "optB88-vdW": 0.66, "spread": "0.17 eV (35%)"}, "reaction_energy_eV": {"r²SCAN+rVV10": -2.53, "rev-vdW-DF2": -1.91, "optB88-vdW": -1.97, "spread": "0.62 eV (25%)"}, "vibrations": "calculated and estimated", "log10_prefactor_per_second_at_250_C": 14.8, "notes_on_the_results": {"doubts": ["By r²SCAN+rVV10 at 250 °C its H could return within a second, so its rate holds only if that H is carried off.", "On its path the molecule comes near its periodic image, so the values include that contact.", "Its reaction energy is that of a lower form of the product, to which no way was calculated."]}}, "log10_rate_of_the_fastest_reaction_per_site_per_second": {"r²SCAN+rVV10": [4.1, 4.1, 4.0], "rev-vdW-DF2": [4.1, 4.1, 4.0], "optB88-vdW": [4.1, 4.1, 4.0], "spread": [0.0, 0.0, 0.0]}, "other_reactions": [{"equation": "HfCp(NMe₂)₃ → Hf(C₅H₅)(NMe₂)₂* + NMe₂*", "doubts": ["Some of these results are doubtful; see the notes after them."], "r²SCAN+rVV10": {"reaction_energy_eV": -2.95}, "notes_on_the_results": {"doubts": ["On its path the molecule comes near its periodic image, so the values include that contact.", "Its reaction energy is that of a lower form of the product, to which no way was calculated."]}}, {"equation": "HfCp(NMe₂)₃ → Hf(NMe₂)₃* + C₅H₅*", "doubts": ["Some of these results are doubtful; see the notes after them."], "r²SCAN+rVV10": {"reaction_energy_eV": -2.83}, "notes_on_the_results": {"doubts": ["Its top is a constrained structure, and no saddle.", "On its path the molecule comes near its periodic image, so the values include that contact.", "Its reaction energy is that of a lower form of the product, to which no way was calculated."]}}], "notes_on_the_results": {"doubts": ["The bound molecule comes within 2.0 Å of its periodic image, so its energy includes that contact.", "The bound molecule has a bond far longer than in the gas (Hf–N, by 22%), so it's only loosely called whole."]}}, "SiO₂": {"cell": "1.45 nm², 101 atoms before the gas, 1×1 k-points and 540 eV", "doubts": ["Some of these results are doubtful; see the notes after them."], "whole_molecule": {"held_by": "1 hydrogen bond between its N and the face's H", "shortest_distances_Å": {"its N to the face's H": 1.6}, "its_most_stretched_bond": "Hf–N, by 5%", "bader_charge_of_the_bound_molecule_e": 0.15, "binding_energy_eV": {"r²SCAN+rVV10": -1.3, "rev-vdW-DF2": -1.15, "optB88-vdW": -1.51, "HSE06-D3(BJ)": -1.37, "ωB97M-V": -1.32, "spread": "0.36 eV (28%)"}, "vibrations": "calculated", "desorption": {"log10_prefactor_per_second_at_250_C": 20.6, "log10_rate_constant_per_second": {"r²SCAN+rVV10": [6.2, 9.0, 10.9], "rev-vdW-DF2": [8.0, 10.4, 12.0], "optB88-vdW": [3.7, 6.9, 9.1], "HSE06-D3(BJ)": [5.4, 8.3, 10.3], "ωB97M-V": [6.0, 8.8, 10.7], "spread": [4.3, 3.5, 2.9]}}}, "fastest_reaction_by_r²SCAN+rVV10_at_250_C": {"equation": "O–H* + HfCp(NMe₂)₃ → O–Hf(C₅H₅)(NMe₂)₂* + HNMe₂", "sort": "exchange of its NMe₂ with the face's O–H", "lengths_at_its_top_Å": {"O–H, parting": 1.85, "H–N, forming": 1.02, "Hf–O, forming": 2.92}, "barrier_eV": "Its top lies below the bound state that is given.", "reaction_energy_with_the_by_product_in_the_gas_eV": {"r²SCAN+rVV10": -1.74, "rev-vdW-DF2": -1.66, "optB88-vdW": -1.95, "HSE06-D3(BJ)": -1.9, "ωB97M-V": -1.85, "spread": "0.29 eV (17%)"}, "desorption_barrier_of_the_by_product_eV": {"r²SCAN+rVV10": 0.58, "rev-vdW-DF2": 0.46, "optB88-vdW": 0.57, "HSE06-D3(BJ)": 0.44, "ωB97M-V": 0.62, "spread": "0.18 eV (31%)"}, "vibrations": "calculated"}, "log10_rate_of_the_fastest_reaction_per_site_per_second": {"r²SCAN+rVV10": [4.1, 4.1, 4.0], "rev-vdW-DF2": [4.1, 4.1, 4.0], "optB88-vdW": [4.1, 4.1, 4.0], "HSE06-D3(BJ)": [4.1, 4.1, 4.0], "ωB97M-V": [4.1, 4.1, 4.0], "spread": [0.0, 0.0, 0.0]}, "other_reactions": [{"equation": "O–H* + HfCp(NMe₂)₃ → O–Hf(NMe₂)₃* + CpH", "doubts": ["Some of these results are doubtful; see the notes after them."], "r²SCAN+rVV10": {"reaction_energy_with_the_by_product_in_the_gas_eV": -0.67}, "notes_on_the_results": {"doubts": ["Another proposed path, which might be lower, came to nothing in DFT."]}}], "notes_on_the_results": {"doubts": ["One of its paths starts from a minimum at about -1.8 eV in r²SCAN+rVV10, which lies below the bound molecule but wasn't counted as whole. A molecule that settles there is held more firmly, and may face higher barriers, than is given."]}}}, "comparison": {"about": "These are calculated steps on ideal slabs, and no forecast of whether or where a film grows, even where the methods agree. A rule that we built on such steps called 22 of 50 published cases of selective deposition rightly (44%), where always saying “no selectivity” gets 25. What follows comes from the same states as the rates above. The precursor's uptake is how often an empty site gains it for at least a second. Where the bound molecule stays that long, every collision is assumed to count, less any that a calculated saddle before that state turns back. Otherwise it's the collisions times the chance of its likeliest reaction that leaves its central atom there. It has a range where a product can fall back or carry that atom off, or where the whole molecule, if it ignored its neighbours, would fill most sites but leaves within a second, as the further step that uses that state up takes a second or no time. Where r²SCAN+rVV10 has a by-product leave within that second, its calculated exit is the further step, and gives no range.", "log10_of_the_precursor's_uptake_on_O-covered Ru_over_that_on_SiO₂": {"r²SCAN+rVV10": [0.0, 0.0, 0.0], "rev-vdW-DF2": [0.0, 0.0, 0.0], "optB88-vdW": [0.0, 0.0, 0.0], "spread": [0.0, 0.0, 0.0]}, "at_250_C": "By r²SCAN+rVV10, on O-covered Ru the precursor is taken up by reacting (HfCp(NMe₂)₃ → C₁₁H₂₂HfN₃* + H*, by C–H scission, on the face's metal atoms), at about 10^4 s⁻¹. On O-covered Ru that holds only if the H that it loses doesn't return. On SiO₂ the precursor is taken up by reacting (O–H* + HfCp(NMe₂)₃ → O–Hf(C₅H₅)(NMe₂)₂* + HNMe₂), at about 10^4 s⁻¹. Its calculated uptake is within tenfold on the two by all 3 methods. It's over 1 s⁻¹ on both by all 3 methods."}, "run_times": {"about": "Measured hours of all the calculations that this pair draws on, most of which other records share. A card is a GPU.", "programs": ["dft", "dft", "PET-MAD-S 1.6.0", "dft-python", "simple-dftd3 1.7"], "r²SCAN+rVV10": {"core_hours": 1137.43, "card_hours": 0.39}, "rev-vdW-DF2": {"core_hours": 44.63}, "optB88-vdW": {"core_hours": 50.42}, "HSE06-D3(BJ)": {"core_hours": 2.48, "card_hours": 0.08}, "ωB97M-V": {"core_hours": 16.42, "card_hours": 0.17}, "searches, and other runs": {"core_hours": 207.04, "card_hours": 0.08}}}